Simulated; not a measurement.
{"formula": "Sr2AgSn3", "space_group": "Cm", "property": "plasma frequency and Fermi velocity", "method": {"name": "r²SCAN", "program": "The DFT code and BoltzTraP2 26.3.1", "known_error": "In our tests on 28 metals, its plasma frequencies missed the measured ones by 13% in the median and were mostly too high, most of all in the magnets Fe and FeSn, at 1.7 and 2.6 times the measured."}, "notes": ["BoltzTraP2 interpolated the bands from 865 irreducible k-points. The sums over the Fermi surface are at 300 K, without spin–orbit coupling. The plasma frequency is Drude's, unscreened. All electrons are taken to have one mean free path λ, which isn't calculated. Correlations that make electrons heavier are left out."], "structure": {"cell": {"a": 11.699, "b": 5.124, "c": 7.914, "beta": 132.8}, "sites": [["Sr", "2a", 0, 0, 0], ["Sr", "2a", 0.0944, 0, 0.5907], ["Ag", "2a", 0.3791, 0, 0.5582], ["Sn", "2a", 0.384, 0, 0.1888], ["Sn", "2a", 0.6944, 0, 0.9899], ["Sn", "2a", 0.7186, 0, 0.4055]], "relaxed_in": "r²SCAN", "starting_structure": "a calculated one from the Alexandria database"}, "values": {"plasma_frequency_eV": 3.04, "rms_fermi_velocity_1e5_m_per_s": 4.64, "resistivity_times_mean_free_path_1e-16_ohm_m2": 26.6, "lowest_plasma_frequency_eV": 1.98, "highest_plasma_frequency_eV": 3.69, "resistivity_times_mean_free_path_along_best_axis_1e-16_ohm_m2": 19.7, "resistivity_times_mean_free_path_along_worst_axis_1e-16_ohm_m2": 59.6}, "ground_state": {"method": "r²SCAN", "program": "dft", "energy_above_hull_meV_per_atom": 64, "magnetic_order": "none"}, "notes_on_the_results": {"notes": ["The plasma frequency is 3.69 eV along b, 3.19 normal to the bc plane and 1.98 along c, with a root mean square of 3.04. On their own k-mesh, these sums have 0.48 states per eV and atom at the Fermi level.", "The resistivity times λ is 19.7 × 10⁻¹⁶ Ω m² along b, 22.2 normal to the bc plane and 59.6 along c, with a harmonic mean of 26.6."]}, "run_times": {"this_property": ["r²SCAN single point with band energies, 5 runs (6 atoms, 288 k-points): from 11 s (bands at 140 k-points) to 28 s (bands at 865 k-points) on 16 vCPUs (AMD EPYC), summing to 1.8 min.", "BoltzTraP2, band interpolation and Boltzmann transport, 3 runs (6 atoms, 4 bands): from 3 s (140 irreducible k-points) to 5 s (865 irreducible k-points) on 4 vCPUs (Intel Xeon), summing to 11 s.", "Together these used 30 vCPU-minutes."]}}